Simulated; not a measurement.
{"formula": "Ga2Al4O8(O2)", "space_group": "Pnnm", "property": "lattice thermal conductivity", "of": {"temperature_K": 300}, "method": {"name": "harmonic phonons by finite displacements in r²SCAN", "program": "Our DFT code for the forces and phonopy 4.13 for the interpolation, with our own scripts for the force constants and sums", "known_error": "In our tests of r²SCAN, 11 of 136 crystals with a measured structure had an imaginary mode, and in 7 crystals whose lowest mode was at 20i to 73i cm⁻¹, VASP's lay within 9 cm⁻¹ of it."}, "notes": ["The remaining notes are on the crystal's structure and ground state.", "The gap in r²SCAN is typically 20 to 30% too narrow, by our tests."], "caution": "Some of these results are doubtful; see the notes after them.", "structure": {"cell": {"a": 7.838, "b": 8.345, "c": 5.875}, "sites": [["Ga", "4g", 0.1984, 0.2794, 0], ["Al", "4e", 0, 0, 0.2493], ["Al", "4g", 0.2073, 0.7004, 0], ["O", "4g", 0.006, 0.5869, 0], ["O", "4g", 0.1019, 0.8844, 0], ["O", "4g", 0.3821, 0.4057, 0], ["O", "8h", 0.1757, 0.1609, 0.2556]], "relaxed_in": "r²SCAN", "starting_structure": "a calculated one from the Alexandria database"}, "values": {"conductivity_W_per_m_K": null}, "ground_state": {"method": "r²SCAN", "program": "our DFT code", "energy_above_hull_meV_per_atom": 111, "magnetic_order": "none"}, "notes_on_the_results": {"notes": ["No conductivity was calculated, since the Boltzmann equation needs every phonon to be real.", "There are imaginary modes at 1 of the 8 wavevectors that were calculated. The lowest calculated mode is 40i cm⁻¹ at Γ. It has 98% of its kinetic energy on O, and moves the atoms mostly along c. O moves furthest. So the crystal would distort at 0 K, unless zero-point motion prevents it. Heat can make such a structure stable, which harmonic phonons can't show."]}, "run_times": {"this_property": ["Our DFT code, r²SCAN single point (32 atoms, 32 k-points): 25 s on 4 vCPUs (AMD EPYC).", "Our DFT code, r²SCAN single point, 126 runs: from 12 s (32 atoms, 32 k-points) to 55 s (64 atoms, 16 k-points) on 16 vCPUs (AMD EPYC), summing to 46 min.", "Our DFT code, r²SCAN DFPT permittivity and Born charges with their ground state (32 atoms, 24 k-points, further k-points of its own for the field's response): 20 s on 16 vCPUs (AMD EPYC).", "phonopy, phonon spectrum and thermal properties from given force constants (32 atoms): 17 s on 4 vCPUs (Intel Xeon).", "phonopy, phonon density of states from given force constants (32 atoms): 3 s on 4 vCPUs (Intel Xeon).", "Together these used 12 vCPU-hours."]}}